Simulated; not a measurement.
{"formula": "Ru2ZnB", "space_group": "Cmcm", "property": "plasma frequency and Fermi velocity", "method": {"name": "r²SCAN", "program": "The DFT code and BoltzTraP2 26.3.1", "known_error": "In our tests on 28 metals, its plasma frequencies missed the measured ones by 13% in the median and were mostly too high, most of all in the magnets Fe and FeSn, at 1.7 and 2.6 times the measured."}, "notes": ["BoltzTraP2 interpolated the bands from 918 irreducible k-points. The sums over the Fermi surface are at 300 K, without spin–orbit coupling. The plasma frequency is Drude's, unscreened. All electrons are taken to have one mean free path λ, which isn't calculated. Correlations that make electrons heavier are left out."], "values": {"plasma_frequency_eV": 4.47, "rms_fermi_velocity_1e5_m_per_s": 4.56, "resistivity_times_mean_free_path_1e-16_ohm_m2": 12.6, "lowest_plasma_frequency_eV": 2.79, "highest_plasma_frequency_eV": 5.29, "resistivity_times_mean_free_path_along_best_axis_1e-16_ohm_m2": 8.55, "resistivity_times_mean_free_path_along_worst_axis_1e-16_ohm_m2": 30.4}, "structure": {"cell": {"a": 2.878, "b": 11.087, "c": 5.891}, "sites": [["Ru", "8f", 0, 0.1478, 0.0023], ["Zn", "4c", 0, 0.5022, 0.25], ["B", "4c", 0, 0.2882, 0.25]], "relaxed_in": "r²SCAN", "starting_structure": "a calculated one from the Alexandria database"}, "ground_state": {"method": "r²SCAN", "program": "dft", "energy_above_hull_meV_per_atom": 17, "magnetic_order": "none"}, "notes_on_the_results": {"notes": ["The plasma frequency is 5.29 eV along c, 4.91 along a and 2.79 along b, with a root mean square of 4.47. On their own k-mesh, these sums have 0.43 states per eV and atom at the Fermi level.", "The resistivity times λ is 8.55 × 10⁻¹⁶ Ω m² along c, 11.4 along a and 30.4 along b, with a harmonic mean of 12.6."]}, "run_times": {"this_property": ["r²SCAN single point with band energies (8 atoms, 540 k-points, bands at 168 k-points): 19 s on 4 vCPUs (AMD EPYC).", "r²SCAN single point with band energies, 4 runs (8 atoms, 540 k-points): from 8 s (bands at 382 k-points) to 13 s (bands at 918 k-points) on 16 vCPUs (AMD EPYC), summing to 42 s.", "BoltzTraP2, band interpolation and Boltzmann transport, 3 runs (8 atoms, 7 bands): from 8 s (168 irreducible k-points) to 13 s (918 irreducible k-points) on 4 vCPUs (AMD EPYC), summing to 32 s.", "Together these used 15 vCPU-minutes."]}}